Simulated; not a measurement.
{"formula": "Hf4CuGe", "space_group": "I422", "property": "magnetic ground state among collinear orders", "method": {"name": "r²SCAN", "program": "dft", "known_error": "On metals with no moment on V to Ni or in an f shell in our tests, it told rightly whether a magnet has a net moment or is an antiferromagnet in 4 of 7, gave moments to 7 of 18 that have no magnetic order, and made weak magnets' moments several times too large. Its competing phases and elements may have used any of our builds. Put on one zero, their energies agreed within 0.13 meV per atom in nine of ten, but about one magnetic run in fifty ended in another state."}, "notes": ["The moments are spins alone, and a site's is that within a sphere whose radius is about 0.4 of its atom's shortest bond.", "The values with spin–orbit coupling rest on a further run, with no atom moved and the spins started along c. All the others leave it out."], "caution": "Some of these results are doubtful; see the notes after them.", "values": {"magnetic_order": "ferromagnetic", "kind_of_order_is_decided_in_this_method": false, "net_moment_μB_per_formula_unit": 0.61, "magnetisation_T": 0.062, "site_moments_μB": {"Hf": 0.06, "Cu": 0.04}, "spin_polarisation_at_fermi_level_percent": -5, "with_spin_orbit": {"net_spin_moment_μB_per_formula_unit": 0.47}, "without_it_on_the_same_k_points": {"net_spin_moment_μB_per_formula_unit": 0.64}, "list_of_orders": [{"order": "parallel spins", "energy_meV_per_magnetic_atom": -1.3}, {"order": "no moments", "energy_meV_per_magnetic_atom": 0}]}, "structure": {"cell": {"a": 6.545, "c": 5.294}, "sites": [["Hf", "8j", 0.1567, 0.6567, 0.25], ["Cu", "2a", 0, 0, 0], ["Ge", "2b", 0, 0, 0.5]], "relaxed_in": "r²SCAN", "starting_structure": "a calculated one from the Alexandria database"}, "ground_state": {"method": "r²SCAN", "program": "dft", "energy_above_hull_meV_per_atom": 46}, "notes_on_the_results": {"notes": ["By their coarse meshes of k-points, the list's energies can be several meV off.", "The polarisation is averaged over about 0.1 eV, and is negative since it favours the minority spin.", "The magnetic order is undecided, since the lowest states are too close to rank with confidence. One of them has no moments, and the values are for another. DFT often gives a metal weak moments that the real one lacks, so this one's may not be real.", "This is the lowest state found from seven collinear starts. The list's distances and energies, per Hf or Cu atom, are from rougher runs with fewer k-points, on the structure relaxed from parallel spins. With the full k-points, and relaxed only where that promised a gain, the best other state lies 0.9 meV per Hf or Cu atom higher."]}}